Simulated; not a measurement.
{"formula": "PtGe", "space_group": "Pnma", "property": "relaxed structure and ground state", "method": {"name": "HSEsol", "program": "dft", "in_general": "The crystal is relaxed with density functional theory in a plane-wave PAW code, using HSEsol, a hybrid of PBEsol with a quarter of exact exchange at short range, with spin. DFT starts from a learned potential's guess (PET-MAD or PET-OMat) where that lies near the starting structure, and from the starting structure too where the guess goes far. A few collinear magnetic orders are tried wherever a moment survives, and the relaxation keeps the starting symmetry unless such an order lowers it. All this is at 0 K, for perfectly ordered crystals, without zero-point energy, spin–orbit coupling, a Hubbard U or long-range dispersion forces. Here r²SCAN relaxes each crystal first and searches its magnetic orders. HSEsol then relaxes it again on a coarser k-mesh, and its energy is corrected to the usual mesh by the change that r²SCAN shows between the two. In HSE06, where we tested it, that leaves an error of about 2 meV per atom in an insulator, and up to 20 in a metal. Where both functionals give a crystal no moments and a gap of over 0.15 eV, and r²SCAN shows that the coarser mesh displaces its structure, that is corrected in the same way.", "caveats": ["HSEsol keeps HSE06's screening length, which HSE06's authors chose partly by its agreement with 13 solids' measured band gaps."]}, "notes": ["HSEsol began from r²SCAN's result, and ran on a coarser k-mesh. Its energy is corrected to the usual mesh by the change that r²SCAN shows between the two, which in a metal leaves it uncertain by 5 to 20 meV per atom."], "structure": {"cell": {"a": 5.732, "b": 3.65, "c": 6.068}, "sites": [["Pt", "4c", 0.0019, 0.25, 0.1907], ["Ge", "4c", 0.3156, 0.25, 0.9137]], "relaxed_in": "HSEsol", "starting_structure": "a measured one from the Crystallography Open Database", "before_relaxation": {"space_group": "Pnma", "cell": {"a": 5.719, "b": 3.697, "c": 6.084}, "sites": [["Pt", "4c", 0.0005, 0.25, 0.1908], ["Ge", "4c", 0.315, 0.25, 0.91]]}}, "values": {"volume_Å3_per_atom": 15.87, "density_g_per_cm3": 14.01, "formation_energy_eV_per_atom": -0.605, "band_gap_eV": 0.0, "magnetic_order": "none"}, "measured": ["Measured at an unlisted temperature: a = 5.719 Å, b = 3.697 Å and c = 6.084 Å (Graeber et al., Acta Crystallographica B 29, 1991, 1973; COD 2107071). The relaxed volume is 1.3% smaller. In the measured cell, the relaxed fractional coordinates put every atom within 0.03 Å of its measured place."], "notes_on_the_results": {"notes": ["Relaxed PtGe: space group Pnma, 8 atoms in the primitive cell, 15.87 Å³ per atom, 14.01 g/cm³", "Neighbours: Pt has 6 Ge at 2.46 to 2.65 Å and 4 Pt at 2.95 Å. Ge has 6 Pt at 2.46 to 2.65 Å. The shortest Ge–Ge distance is 2.98 Å.", "Formation energy: −0.605 eV per atom, from fcc Pt (space group Fm-3m, ferromagnetic in the lowest state that our search found in HSEsol, unlike the real metal) and Ge (space group Fd-3m).", "Magnetism: no moments. No lower state with moments came from a search in r²SCAN, or from a start with high spins in HSEsol.", "r²SCAN had relaxed the crystal to 16.42 Å³ per atom.", "Band gap (HSEsol): none, so it is a metal."]}, "run_times": {"this_calculation": ["r²SCAN single point, 7 runs (8 atoms): from 9 s (72 k-points, spin-polarised) to 44 s (648 k-points) on 4 vCPUs, summing to 2.8 min.", "r²SCAN relaxation, 2 runs (8 atoms): 8 s (300 k-points, 5 steps) and 10 s (648 k-points, 4 steps) on 16 vCPUs (AMD EPYC).", "HSEsol single point, 3 runs (8 atoms, 108 k-points): from 65 s to 6.7 min (spin-polarised) on 16 vCPUs (Intel Xeon), summing to 9.4 min.", "HSEsol relaxation (8 atoms, 108 k-points, 6 steps): 4.9 min on 16 vCPUs (AMD EPYC).", "Together these used 4.1 vCPU-hours."]}}